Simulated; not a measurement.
{"material": "amorphous As₃₈Ge₂₉Se₃₃", "family": "selector and phase-change alloys", "design": {"base": "Ge", "second": "As", "second_percent": 38, "third": "Se", "third_percent": 33, "fourth": null, "fourth_percent": 0}, "nominal_atomic_percent": {"As": 38.0, "Ge": 29.0, "Se": 33.0}, "method": "One cell of this glass, which learned potentials quenched from the melt and DFT then relaxed. One cell's values scatter about the glass's. The melts were cooled under a load, which was chosen to bring six trial glasses near their measured densities. So fast a quench leaves more disorder than a real glass has, and the composition may really crystallise or unmix. VASP then calculated the cells in r²SCAN+rVV10 at one k-point, without spin. A cell counts as relaxed if no force is over 0.15 eV/Å. A learned potential proposes how the ions follow a strain or a field, and directions in which it slides are pinned. That can leave one cell's modulus a fifth too high. The moduli are Voigt's averages, an upper bound. Neighbours are counted within 0.4 Å of the sum of their covalent radii but not across four-membered rings, and their means are over the atoms. The mean bond length averages each kind of bond's median. The formation energy is from the elements' crystals and molecules, whose runs had their own cutoff and k-meshes, with no correction. The electrons' responses are plain r²SCAN's. The spectrum is of independent electrons on a finer mesh, with the empty bands raised by HSE06's shift. Tauc's line is fitted where α is 100,000 to 400,000 per cm. The index is at 1550 nm, from that spectrum alone. The index leaves out the defects' absorption, below the Tauc gap or under 0.25 eV in r²SCAN. A nearly gapless cell's index can be a fifth from the others'.", "check_against_measurements": {"summary": "Against measurements on chalcogenide films and glasses, this method's mean error, and its root-mean-square error in a change, were: density 3% low and 4% (32 cases, and 1 with no value); Young's modulus 14% low and 20% (32 cases); index 7% high and 11% (18 cases); dielectric constant κ 4% high and 24% (8 cases, and 2 with no value); Tauc gap 22% low and 29% (27 cases). Over amorphous materials of all sorts, they were 1% high and 2% for 50 bond lengths, and 1% high and 13% for 53 coordination numbers. Between like materials the Tauc gap did no better than predicting no change. There were too few cases to judge dielectric constant κ. No formation energy or thermal conductivity was compared.", "properties": {"density": {"bar": "met", "least_change_taken_as_resolved": "10%"}, "Young's modulus": {"bar": "missed, with an error in a change of 20%, against a bar of 13% and 44% for predicting no change", "least_change_taken_as_resolved": "22%"}, "refractive index": {"bar": "missed, with an error in a change of 11%, against a bar of 3.5% and 22% for predicting no change", "least_change_taken_as_resolved": "13%"}, "mean bond length": {"bar": "missed, with an error in a change of 2.7% among films, against a bar of 2% and 22% for predicting no change", "least_change_taken_as_resolved": "4%"}, "mean coordination number": {"bar": "missed, with an error in a change of 13% (15% among films), against a bar of 10% and 69% for predicting no change", "least_change_taken_as_resolved": "17%"}}, "failed": {"Tauc gap, between like materials": "an error in a change of 29%, against a bar of 9% and 24% for predicting no change"}}, "atoms_in_the_cell": {"As": 38, "Ge": 29, "Se": 33}, "density_g_per_cm3": 4.747, "youngs_modulus_gpa": 34.879, "mean_coordination": 2.96, "mean_bond_length_angstrom": 2.458, "formation_energy_ev_per_atom": -0.026, "static_dielectric_constant": 15.496, "refractive_index": 3.626, "tauc_gap_ev": 0.842, "bulk_modulus_gpa": 26.127, "shear_modulus_gpa": 13.651, "electronic_dielectric_constant": 11.244, "hse06_gap_between_levels_at_gamma_ev": 0.921, "failures": [], "structure_from_the_learned_potential": {"cubic_cell_side_angstrom": 13.816, "positions_angstrom": {"As": [[1.774, 10.553, 8.104], [10.303, 10.9, 4.28], [6.614, 8.396, 0.522], [0.521, 9.494, 0.773], [5.375, 1.633, 4.912], [6.534, 7.446, 9.234], [13.344, 11.626, 7.729], [4.919, 9.343, 9.439], [0.219, 6.499, 3.623], [10.759, 12.685, 12.555], [3.395, 2.745, 10.852], [13.288, 13.078, 5.702], [7.744, 12.879, 11.309], [10.83, 12.949, 5.584], [7.155, 9.473, 3.084], [3.007, 6.954, 5.79], [11.922, 9.033, 4.621], [5.392, 13.233, 11.836], [5.308, 2.975, 0.426], [2.501, 6.536, 8.155], [1.282, 7.659, 11.18], [2.152, 0.814, 13.675], [2.694, 12.858, 8.36], [10.496, 7.125, 5.135], [12.786, 6.938, 11.734], [4.765, 8.61, 6.356], [8.741, 0.079, 13.336], [5.353, 9.849, 11.811], [12.997, 5.907, 1.468], [0.745, 4.59, 13.781], [3.828, 4.731, 5.033], [10.459, 8.766, 1.352], [8.056, 10.519, 5.098], [2.328, 8.46, 13.275], [6.763, 7.163, 6.765], [11.644, 8.494, 10.216], [2.988, 10.614, 12.266], [4.234, 0.813, 1.094]], "Ge": [[1.383, 10.017, 10.492], [4.388, 11.898, 3.585], [8.849, 8.141, 13.395], [3.448, 1.465, 3.327], [8.807, 3.015, 7.27], [12.106, 9.571, 7.056], [8.158, 1.074, 9.802], [0.689, 12.117, 3.673], [12.483, 7.989, 0.168], [5.468, 1.923, 11.958], [1.487, 8.486, 2.811], [2.099, 4.925, 3.29], [12.023, 3.938, 8.006], [4.378, 2.46, 8.598], [4.676, 5.831, 9.076], [6.912, 3.217, 3.681], [4.948, 12.735, 9.406], [13.36, 13.341, 10.339], [1.333, 4.35, 7.909], [4.925, 9.475, 4.062], [10.047, 12.3, 2.24], [9.317, 7.466, 10.347], [0.664, 2.354, 0.97], [7.319, 6.997, 2.514], [1.266, 12.319, 0.956], [8.752, 8.528, 6.253], [10.722, 0.514, 9.372], [9.826, 6.816, 2.753], [12.333, 0.76, 12.341]], "Se": [[13.663, 3.837, 9.733], [6.037, 0.691, 8.174], [2.709, 13.306, 4.676], [9.33, 6.06, 12.382], [9.875, 9.887, 7.93], [5.607, 5.271, 3.355], [1.192, 2.606, 3.401], [11.188, 1.812, 7.255], [4.154, 4.995, 11.248], [12.257, 1.666, 0.807], [5.474, 7.514, 12.396], [13.244, 11.081, 11.369], [8.019, 12.124, 1.04], [6.345, 11.03, 8.499], [6.261, 13.471, 3.85], [5.755, 4.184, 7.737], [10.902, 2.254, 11.115], [9.968, 5.052, 8.237], [11.003, 4.792, 2.072], [13.46, 4.633, 6.237], [7.372, 2.968, 11.033], [12.875, 7.678, 8.297], [1.952, 13.709, 10.45], [7.493, 2.631, 1.429], [3.837, 8.007, 2.512], [8.91, 9.598, 11.562], [11.784, 11.797, 0.732], [1.475, 10.0, 4.64], [2.781, 5.182, 0.98], [3.602, 11.514, 1.378], [8.882, 3.818, 4.812], [10.334, 0.441, 3.597], [2.456, 2.341, 7.156]]}}, "structure_relaxed_by_dft": {"cubic_cell_side_angstrom": 13.828, "positions_angstrom": {"As": [[1.778, 10.546, 8.226], [10.322, 10.855, 4.28], [6.771, 8.423, 0.453], [0.404, 9.505, 0.81], [5.263, 1.908, 4.926], [6.381, 7.539, 9.288], [13.312, 11.56, 7.815], [4.711, 9.442, 9.443], [0.21, 6.442, 3.58], [10.776, 12.681, 12.628], [3.363, 2.779, 10.88], [13.381, 12.983, 5.795], [7.84, 12.93, 11.363], [10.91, 12.848, 5.673], [7.171, 9.462, 3.064], [2.907, 6.938, 5.89], [11.914, 8.948, 4.64], [5.471, 13.241, 11.878], [5.279, 3.168, 0.427], [2.383, 6.479, 8.248], [1.194, 7.71, 11.215], [2.373, 0.762, 13.644], [2.7, 12.869, 8.447], [10.422, 7.091, 5.132], [12.747, 6.874, 11.745], [4.675, 8.658, 6.369], [8.819, 0.184, 13.394], [5.296, 9.864, 11.84], [13.011, 5.815, 1.445], [0.811, 4.534, 13.745], [3.495, 4.665, 5.267], [10.483, 8.735, 1.264], [8.061, 10.485, 5.098], [2.226, 8.424, 13.362], [6.649, 7.201, 6.805], [11.559, 8.39, 10.179], [2.901, 10.583, 12.362], [4.401, 0.965, 1.134]], "Ge": [[1.215, 10.081, 10.583], [4.561, 11.979, 3.59], [8.964, 8.045, 13.265], [3.441, 1.489, 3.306], [8.765, 2.989, 7.158], [12.174, 9.478, 7.067], [8.13, 1.148, 9.857], [0.424, 11.964, 3.583], [12.5, 7.903, 0.161], [5.448, 1.975, 12.018], [1.402, 8.498, 2.842], [2.153, 4.944, 3.313], [12.023, 3.836, 7.923], [4.378, 2.468, 8.657], [4.579, 5.854, 9.141], [6.824, 3.46, 3.642], [4.983, 12.791, 9.44], [13.479, 13.5, 10.236], [1.345, 4.217, 7.895], [4.919, 9.493, 4.058], [10.169, 12.358, 2.296], [9.282, 7.259, 10.15], [0.754, 2.262, 0.902], [7.361, 6.988, 2.406], [2.074, 12.077, 0.634], [8.727, 8.512, 6.33], [10.605, 0.495, 9.345], [9.813, 6.836, 2.709], [12.288, 0.804, 12.26]], "Se": [[13.59, 3.745, 9.699], [6.068, 0.743, 8.208], [2.654, 13.235, 4.407], [9.464, 5.948, 12.329], [9.948, 9.876, 7.942], [5.71, 5.602, 3.492], [1.196, 2.61, 3.324], [11.098, 1.725, 7.193], [4.136, 5.02, 11.326], [12.275, 1.874, 0.624], [5.416, 7.54, 12.483], [13.178, 11.28, 11.363], [8.133, 12.21, 1.097], [6.302, 11.015, 8.562], [6.289, 13.607, 4.166], [5.635, 4.248, 7.721], [10.795, 2.273, 11.037], [9.989, 4.973, 8.168], [10.979, 4.782, 2.143], [13.525, 4.44, 6.179], [7.337, 3.052, 11.075], [12.928, 7.563, 8.261], [2.084, 13.666, 10.607], [7.46, 2.769, 1.432], [3.751, 8.172, 2.44], [8.894, 9.478, 11.412], [11.964, 12.034, 0.809], [1.339, 9.979, 4.698], [2.756, 5.322, 0.975], [4.447, 11.67, 1.234], [8.863, 3.872, 4.769], [10.425, 0.423, 3.747], [2.405, 2.084, 7.361]]}}, "run_times": ["melt and quench on a learned NEP in LAMMPS, and an anneal on PET-MAD-S 1.6, 6 runs (100 atoms): 1,548 to 1,583 s each on 4 vCPUs (AMD EPYC).", "r²SCAN+rVV10 relaxation in VASP, 6 runs (100 atoms): 282 to 764 s each on 16 vCPUs (AMD EPYC, Intel Xeon).", "r²SCAN response to a field in VASP, 3 runs (100 atoms): 1,704 to 2,268 s each on 16 vCPUs (AMD EPYC).", "r²SCAN+rVV10 force constants in VASP, 3 runs (100 atoms): 320 to 693 s each on 16 vCPUs (AMD EPYC, Intel Xeon).", "r²SCAN+rVV10 elastic constants in VASP, 6 runs (100 atoms): 573 to 959 s each on 16 vCPUs (AMD EPYC, Intel Xeon).", "HSE06 levels in VASP, 4 runs (100 atoms): 119 to 212 s each on 16 vCPUs (AMD EPYC, Intel Xeon).", "r²SCAN optical spectrum in VASP, 4 runs (100 atoms): 332 to 698 s each on 16 vCPUs (AMD EPYC, Intel Xeon).", "r²SCAN response to a field in VASP, with no result: 80 s on 16 vCPUs (AMD EPYC)."]}